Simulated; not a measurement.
{"formula": "CaSi2O5", "space_group": "C2/c", "property": "surface energy and band edges", "of": {"face": "(1 0 -1)", "termination": "half a plane of SiO2, with O at 1.16 Å beneath it as cut"}, "method": {"name": "r²SCAN on a slab, with HSE06 for the band edges that are marked so", "program": "dft", "known_error": "In our tests on ten faces, ionisation energies were on average 0.4 eV off in HSE06 and 0.8 in r²SCAN, and up to 1.1 and 1.7 too low (MgO), and seven faces' affinities 0.3 and 0.4 eV off on average, and up to 0.9 and 1.2; the surface energy is untested."}, "notes": ["The band edges are the crystal's own, and leave out the face's states in the gap.", "The cut leaves half of one plane on each side, and a face that ends in a whole plane can have very different values.", "The slab is bare and stoichiometric. A learned potential (PET-OMat) chose its cut and starting positions, from which r²SCAN relaxed it, with its middle held. A reconstruction may have been missed.", "The remaining notes are on the crystal's structure and ground state.", "The gap in r²SCAN is typically 20 to 30% too narrow, by our tests."], "caution": "Some of these results are doubtful; see the notes after them.", "values": {"surface_energy_J_per_m2": 0.99, "ionisation_energy_eV": 7.02, "electron_affinity_eV": 1.18, "ionisation_energy_hse06_eV": 7.87, "electron_affinity_hse06_eV": 0.91, "gap_at_face_eV": 5.2, "empty_surface_states_below_conduction_bottom_eV": 0.64, "tensile_surface_stress_averaged_over_directions_N_per_m": 0.0, "outer_atoms_move_out_from_slab_middle_A": {"O": {"least": 0.18, "greatest": 0.37}, "Si": -0.39}}, "structure": {"cell": {"a": 6.355, "b": 8.393, "c": 6.561, "beta": 113.35}, "sites": [["Ca", "4e", 0, 0.3286, 0.25], ["Si", "4a", 0, 0, 0], ["Si", "4e", 0, 0.6858, 0.25], ["O", "4e", 0, 0.0593, 0.25], ["O", "8f", 0.0958, 0.2003, 0.6037], ["O", "8f", 0.1977, 0.4332, 0.9129]], "relaxed_in": "r²SCAN", "starting_structure": "a guess, made by putting other elements into another crystal's structure, and relaxing or resizing it with learned potentials", "slab": {"atoms": 96, "thickness_A": 16.2, "surface_cell": {"a": 7.1, "b": 8.39, "gamma": 90.0}}}, "ground_state": {"method": "r²SCAN", "program": "dft", "energy_above_hull_meV_per_atom": 61, "magnetic_order": "none"}, "notes_on_the_results": {"notes": ["Relaxing forms new Si–O bonds of 1.62 Å in place of severed ones.", "It moves O atoms by up to 2.1 Å, so the values are of a face that has rearranged, and may no longer end as it was cut.", "The cut breaks 10.1 Si–O (1.63 to 1.86 Å) and 6.7 Ca–O (2.37 to 2.41 Å) bonds per nm², besides 6.7 Ca–O (3.07 Å) contacts, for the two new faces together.", "The remaining notes are on the crystal's structure and ground state.", "The crystal's relaxation began in space group P-1 with 16 atoms in the primitive cell, and ended within 0.03 Å of the higher symmetry of space group C2/c."]}, "run_times": {"this_property": ["The learned potential PET-OMat, first guess at the structure, which DFT may not use (16 atoms): 9 s on 4 vCPUs (Intel Xeon).", "The learned potential PET-OMat, screening and relaxations of candidate slabs, 3 runs (at most 128 atoms): from 3.3 min (1 face) to 22 min (15 faces) on 16 vCPUs, summing to 30 min.", "r²SCAN relaxation in a fixed cell, 6 runs (cell with vacuum): from 20 s (48 atoms, 12 k-points, 6 steps) to 50 s (96 atoms, 6 k-points, 7 steps) on 16 vCPUs, summing to 3.0 min.", "r²SCAN single point, 9 runs (cell with vacuum): from 8 s (48 atoms, 6 k-points) to 44 s (96 atoms, 9 k-points) on 16 vCPUs, summing to 3.2 min.", "r²SCAN single point, 3 runs (16 atoms): from 15 s (81 k-points) to 18 s (96 k-points) on 4 vCPUs (Intel Xeon), summing to 50 s.", "r²SCAN single point with band energies, 3 runs (cell with vacuum): from 70 s (80 atoms, 16 k-points, bands at 29 k-points) to 1.9 min (96 atoms, 9 k-points, bands at 20 k-points) on 16 vCPUs, summing to 4.5 min.", "r²SCAN single point with band energies, 2 runs (16 atoms, bands at 1 k-point): 11 s (45 k-points) and 11 s (48 k-points) on 4 vCPUs (Intel Xeon).", "HSE06 single point with band energies (16 atoms, 45 k-points, bands at 1 k-point): 9 s on 16 vCPUs (AMD EPYC).", "HSE06 single point, 3 runs (cell with vacuum): from 41 s (64 atoms, 4 k-points) to 53 s (48 atoms, 6 k-points) on 16 vCPUs, summing to 2.4 min.", "Together these used 12 vCPU-hours.", "These runs were for 3 cuts of its faces together."]}}